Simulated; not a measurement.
{"formula": "CoBr2·4H2O", "space_group": "P2_1/c", "property": "band gap and magnetic moments under pressure", "method": {"name": "r²SCAN+U+rVV10 (U = 2.3 eV on Co), from cells of slightly less and more volume with the shape and atoms relaxed, at 0 K", "program": "dft", "known_error": "In our tests of r²SCAN on nine mostly stiff crystals without moments, the gap's dE/d ln V was on average 1.0 eV from the measured one and its dE/dP 7 meV per GPa, though a soft crystal's error per GPa can be many times that, and those tests say nothing of a magnet's slopes."}, "notes": ["Its molecules, chains or layers are only weakly bound to one another, so the modulus, and any slope per GPa, is rough.", "The remaining notes are on the crystal's structure and ground state.", "In our tests on oxides, the gap in r²SCAN with a U missed measured ones by 0.5 eV on average, and was about as often too wide as too narrow.", "r²SCAN+U+rVV10 can choose the wrong magnetic order, or give one to a crystal that really has none."], "caution": "Some of these results are doubtful; see the notes after them.", "structure": {"cell": {"a": 6.139, "b": 6.911, "c": 8.49, "beta": 110.31}, "sites": [["Co", "2a", 0, 0, 0], ["O", "4e", 0.0093, 0.006, 0.2461], ["O", "4e", 0.2352, 0.2247, 0.0559], ["H", "4e", 0.1095, 0.5611, 0.2151], ["H", "4e", 0.1111, 0.5714, 0.8385], ["H", "4e", 0.3198, 0.2438, 0.979], ["H", "4e", 0.3578, 0.2184, 0.1662], ["Br", "4e", 0.3334, 0.7383, 0.0873]], "relaxed_in": "r²SCAN+U+rVV10 (U = 2.3 eV on Co)", "starting_structure": "a calculated one from the Materials Project"}, "values": {"gap_slope_with_pressure_meV_per_GPa": -50.5, "gap_slope_with_log_volume_eV": 0.92, "least_direct_gap_slope_with_log_volume_eV": 0.65, "log_moment_slope_with_log_volume": -0.01, "hydrostatic_bulk_modulus_GPa": 18.3}, "ground_state": {"method": "r²SCAN+U+rVV10", "program": "dft", "energy_above_hull_meV_per_atom": 4, "band_gap_eV": 3.56, "magnetic_order": "ferromagnetic", "kind_of_order_is_decided_in_this_method": false}, "notes_on_the_results": {"notes": ["With 2% less and more volume (steps of 0.02 in ln V), and the shape and atoms relaxed, in the same magnetic order, the pressure changes by +0.39 and −0.34 GPa, which is a bulk modulus of 18.3 GPa. Each 1% of volume changes a by 0.18%, b by 0.57% and c by 0.28%, and the angles too.", "The r²SCAN+U+rVV10 gap changes by −19 meV when squeezed and by +18 meV when stretched, so dE/d ln V is 0.92 eV and dE/dP is −50.5 meV per GPa.", "The least direct gap changes by −13 meV when squeezed and by +13 meV when stretched, so its dE/d ln V is 0.65 eV and its dE/dP is −35.5 meV per GPa.", "The integral of the spin density's size, which is 0.20 μB per atom, changes by +0.02% when squeezed and by −0.01% when stretched, so d ln m/d ln V is −0.01. The net moment doesn't change.", "A slope of under 1 eV in the volume is within the method's error, so even its sign is unsure.", "The remaining notes are on the crystal's structure and ground state.", "The magnetic order is undecided, since the lowest states are too close to rank with confidence.", "The gap depends on the order: in r²SCAN+U+rVV10 and on the same k-points, another state, with opposed spins and no net moment, has a gap that is 0.08 eV wider."]}, "run_times": {"this_property": ["r²SCAN+U+rVV10 relaxation in a fixed cell, 9 runs (30 atoms, 120 k-points, spin-polarised): from 35 s (2 steps) to 3.0 min (6 steps) on 16 vCPUs (Intel Xeon), summing to 13 min.", "r²SCAN+U+rVV10 single point with band energies, 3 runs (30 atoms, 120 k-points, bands at 51 k-points, spin-polarised): 23 to 43 s each on 16 vCPUs (Intel Xeon), summing to 99 s.", "Together these used 4.0 vCPU-hours."]}}